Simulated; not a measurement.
{"material": "amorphous SiO₂/largely crystalline HfO₂ with an oxide layer of 50% Ba and 50% W", "family": "dipole layers between amorphous silica and largely crystalline hafnia", "design": {"dopant": "Ba", "codopant": "W", "share": 50}, "added_cations_1e14_per_cm2": {"Ba": 3.63, "W": 3.63}, "method": "Learned potentials made this structure. NEP89 quenched the two films, and PET-MAD relaxed them, and then, with every mass set to 25 u, melted the middle of the stack at 5000 K, held it at 3200 K for 4.5 ps, cooled it to 1400 K in 9 ps and then to 100 K, and relaxed it. r²SCAN at 500 eV (PAW, Γ point, dipole correction) then relaxed it for up to 12 steps, towards 0.12 eV/Å. Atoms tagged 0 stayed where the potentials put them, and those tagged 2 moved as one body. The undoped stacks' and crystalline oxides' values were calculated beforehand in the DFT code, with the same PAW files. A threshold shift is the vacuum step of a blank, which is the same stack with a layer of HfO₂, less this stack's.", "check_against_measurements": "This method missed its check: for six elements, differences between mean shifts were 0.32 V off, where 0.25 was allowed and predicting no change gives 0.44. That supports a large change's direction, and not its size. The other quantities are unchecked. No measured shift was compared for Ba. No measured shift was compared for W.", "limits": "There is no silicon channel, gate metal or fixed charge, and the layer was put at the interface by hand. The potentials have no explicit long-range electrostatics. PET-MAD's energies favour large dipoles more than r²SCAN's do, so it probably exaggerates differences between layers. The slab's free faces can set its gap. The melt's height is fixed by an assumed volume for each oxide, which the added thickness mostly repeats.", "note": "This is one small glass. Its step scatters from glass to glass by 0.6 to 1.2 V, depending on the layer, so only the mean of many is a prediction. A state's shares are as the DFT code divides it among the atoms, and another division would give other shares.", "zero_of_the_shifts": "The blank only adds HfO₂ to HfO₂, which should shift nothing, yet its vacuum step lies 0.26 ± 0.05 V from that of the stack with no layer, for an unknown cause. So the zero of these shifts is unsure by about that much, and those from the blank were mostly more negative than the measured ones.", "threshold_shift_of_all_cells_V": {"mean": -0.804, "standard_error": 0.086, "cells": 128, "mean_from_the_stack_with_no_layer": -0.54}, "r2SCAN": {"vacuum_step_hafnia_less_silica_eV": -1.032, "slab_gap_eV": 2.509, "highest_filled_state_shares": {"O": 0.94, "Si": 0.0, "Hf": 0.05, "W": 0.01, "Ba": 0.0}, "lowest_empty_state_shares": {"O": 0.37, "Si": 0.0, "Hf": 0.06, "W": 0.57, "Ba": 0.0}, "threshold_shift_V": -0.197, "largest_force_left_eV_per_angstrom": 0.808, "dopants": {"Ba": {"effective_coordination_number": 5.38, "oxygen_bond_angstrom": 2.714, "share_of_its_oxygens_on_Si": 0.2, "share_of_its_oxygens_on_Hf": 0.55}, "W": {"effective_coordination_number": 4.81, "oxygen_bond_angstrom": 1.86, "share_of_its_oxygens_on_Si": 0.0, "share_of_its_oxygens_on_Hf": 0.74}}, "Si_O_Si_bridges": 47, "oxygens_on_one_Si": 3, "O_O_bonds": 0}, "structure_from_the_learned_potentials": {"cell_angstrom": [10.5, 10.5, 30.0], "elements": "O Si O O Si Si O O O O O Si O Si O Si O O Si O O O O Si Si O Si O Si O Si O O O Si Si O O Si O O O Si O Si O Si Si Si O O O Si Si O O O Si O O O O O O O Si O O O O O O O O O Hf Hf O O O O O O O O Hf O O O O O O O Hf O O O O O O Hf Hf O O O O Hf O Hf Hf O O O Hf Hf O O O O Hf O O O Hf O Hf O O O Hf Hf Hf O Hf O Hf O Hf Hf Hf Hf O O Hf W O Ba Ba O O O O O O O O Ba W W W Ba O O O O O O O", "tags": "100000110010011000101101101111001010101110010001001100001110001000001010212211122222122112221212211112211111122111121221112122222222221111221111111111111111111111111111", "positions_angstrom": [[8.289, 9.322, 9.42], [5.124, 1.172, 6.096], [5.323, 3.706, 8.434], [8.865, 1.651, 5.799], [7.66, 2.62, 6.318], [10.136, 1.412, 6.77], [7.917, 1.237, 12.195], [3.553, 0.36, 10.391], [8.237, 4.099, 6.066], [4.528, 6.225, 8.44], [9.471, 9.184, 11.457], [8.641, 9.618, 7.926], [7.549, 8.554, 5.075], [3.632, 1.049, 11.862], [3.16, 2.601, 11.757], [0.167, 6.698, 8.46], [8.772, 8.165, 7.224], [3.753, 8.69, 8.902], [2.774, 9.933, 9.291], [9.89, 0.076, 7.648], [9.747, 4.074, 10.138], [5.183, 1.13, 12.371], [0.75, 8.021, 7.664], [1.275, 10.025, 13.165], [0.329, 8.632, 10.867], [2.434, 0.303, 7.96], [7.327, 8.564, 10.491], [7.618, 7.36, 11.477], [2.344, 3.587, 10.772], [3.395, 4.443, 9.899], [5.025, 7.752, 8.485], [9.002, 6.321, 5.256], [6.288, 1.849, 10.168], [10.246, 2.674, 7.798], [9.523, 1.433, 11.894], [6.013, 2.256, 8.631], [0.111, 0.587, 12.741], [3.163, 4.462, 7.037], [10.368, 2.724, 9.427], [1.355, 4.521, 11.654], [6.506, 9.784, 11.196], [3.552, 1.296, 5.716], [1.809, 5.321, 6.735], [8.483, 6.089, 15.741], [9.44, 5.14, 6.284], [1.423, 5.681, 8.288], [2.34, 0.419, 6.35], [10.226, 4.356, 11.734], [8.935, 7.883, 5.616], [7.305, 10.165, 7.202], [1.359, 9.501, 9.941], [9.838, 2.936, 12.464], [4.047, 4.688, 8.429], [1.264, 8.144, 6.115], [5.156, 1.198, 7.734], [0.493, 4.634, 6.014], [6.198, 7.828, 9.539], [6.51, 0.849, 11.471], [9.722, 1.474, 10.264], [9.471, 5.82, 7.762], [0.996, 1.225, 5.945], [10.416, 8.448, 5.212], [9.403, 5.487, 12.444], [2.024, 6.709, 5.868], [6.22, 2.295, 5.606], [6.49, 9.203, 6.154], [7.465, 2.416, 7.922], [5.609, 8.139, 7.009], [0.055, 7.22, 10.002], [2.268, 9.375, 5.828], [1.462, 2.703, 9.741], [5.518, 10.246, 5.419], [4.404, 4.997, 24.875], [0.257, 5.06, 21.119], [6.888, 10.245, 23.108], [8.363, 3.246, 24.494], [1.26, 8.579, 19.548], [2.59, 7.114, 19.728], [1.208, 8.601, 12.331], [1.638, 3.242, 23.109], [4.406, 8.494, 24.872], [6.885, 3.247, 23.112], [9.611, 3.254, 22.907], [4.406, 1.496, 24.872], [10.483, 6.986, 19.247], [5.773, 4.997, 23.402], [4.364, 10.248, 22.915], [0.942, 1.19, 17.603], [4.967, 0.01, 18.814], [1.638, 6.742, 23.111], [1.964, 1.49, 24.922], [9.658, 1.498, 24.861], [7.956, 6.571, 19.096], [0.525, 4.993, 23.394], [6.83, 4.827, 17.285], [7.218, 8.497, 24.923], [1.963, 4.99, 24.924], [8.173, 8.515, 21.128], [0.264, 8.494, 21.31], [10.418, 5.109, 17.656], [9.108, 10.271, 20.856], [0.528, 8.492, 23.392], [4.36, 6.748, 22.916], [5.565, 4.963, 21.258], [1.651, 8.731, 17.544], [6.77, 8.676, 16.647], [6.927, 4.818, 19.488], [9.053, 0.442, 16.259], [0.451, 9.985, 16.623], [0.528, 1.492, 23.391], [7.219, 1.495, 24.922], [4.948, 8.48, 21.06], [5.433, 1.493, 21.299], [9.161, 6.828, 20.892], [4.278, 3.217, 20.838], [1.964, 8.494, 24.922], [3.848, 0.101, 16.274], [6.887, 6.745, 23.112], [1.641, 10.243, 23.106], [4.583, 4.574, 17.518], [2.864, 1.792, 20.739], [0.764, 3.11, 19.391], [9.657, 4.998, 24.868], [9.419, 3.247, 20.766], [9.658, 8.494, 24.863], [8.364, 6.744, 24.496], [4.358, 3.251, 22.917], [9.611, 6.747, 22.907], [7.216, 4.995, 24.925], [3.109, 3.242, 24.501], [8.364, 10.244, 24.492], [5.776, 1.495, 23.401], [9.614, 10.246, 22.907], [3.111, 10.242, 24.498], [3.014, 4.767, 20.566], [4.253, 6.534, 20.717], [8.359, 3.452, 19.074], [1.344, 5.221, 19.251], [3.11, 6.742, 24.501], [5.776, 8.496, 23.4], [4.352, 10.394, 20.749], [5.147, 6.129, 18.949], [8.201, 4.97, 21.107], [9.198, 6.652, 17.569], [6.721, 5.498, 15.359], [8.349, 1.557, 21.034], [4.192, 8.09, 17.192], [6.926, 5.078, 11.713], [6.537, 0.939, 17.0], [0.374, 1.414, 21.15], [4.926, 5.808, 15.915], [7.96, 10.069, 18.953], [9.446, 8.609, 17.015], [6.561, 6.59, 13.964], [2.723, 5.024, 17.807], [1.006, 9.718, 14.738], [9.012, 7.779, 13.526], [4.531, 1.22, 17.402], [1.414, 1.349, 19.479], [7.723, 10.061, 17.218], [8.994, 3.108, 16.648], [4.708, 2.811, 16.501], [5.327, 3.42, 19.112], [6.953, 3.961, 14.572], [0.06, 10.331, 19.323], [3.097, 1.818, 18.347], [2.717, 0.241, 12.923], [2.5, 10.126, 19.918]]}, "structure_after_r2SCAN": {"cell_angstrom": [10.5, 10.5, 30.0], "elements": "O Si O O Si Si O O O O O Si O Si O Si O O Si O O O O Si Si O Si O Si O Si O O O Si Si O O Si O O O Si O Si O Si Si Si O O O Si Si O O O Si O O O O O O O Si O O O O O O O O O Hf Hf O O O O O O O O Hf O O O O O O O Hf O O O O O O Hf Hf O O O O Hf O Hf Hf O O O Hf Hf O O O O Hf O O O Hf O Hf O O O Hf Hf Hf O Hf O Hf O Hf Hf Hf Hf O O Hf W O Ba Ba O O O O O O O O Ba W W W Ba O O O O O O O", "tags": "100000110010011000101101101111001010101110010001001100001110001000001010212211122222122112221212211112211111122111121221112122222222221111221111111111111111111111111111", "positions_angstrom": [[8.254, 9.291, 9.408], [5.124, 1.172, 6.096], [5.323, 3.706, 8.434], [8.865, 1.651, 5.799], [7.66, 2.62, 6.318], [10.136, 1.412, 6.77], [7.94, 1.024, 12.124], [3.663, 0.388, 10.337], [8.237, 4.099, 6.066], [4.528, 6.225, 8.44], [9.6, 9.647, 11.333], [8.641, 9.618, 7.926], [7.549, 8.554, 5.075], [3.706, 0.992, 11.848], [3.224, 2.533, 11.74], [0.167, 6.698, 8.46], [8.772, 8.165, 7.224], [3.753, 8.69, 8.902], [2.842, 9.978, 9.281], [9.89, 0.076, 7.648], [9.761, 3.922, 10.123], [5.232, 1.072, 12.424], [0.75, 8.021, 7.664], [1.391, 9.854, 13.159], [0.326, 8.763, 10.777], [2.434, 0.303, 7.96], [7.246, 8.596, 10.45], [7.753, 7.567, 11.522], [2.361, 3.496, 10.764], [3.367, 4.429, 9.888], [5.025, 7.752, 8.485], [9.002, 6.321, 5.256], [6.271, 1.877, 10.172], [10.246, 2.674, 7.798], [9.608, 0.948, 11.805], [6.013, 2.256, 8.631], [0.223, 0.484, 13.016], [3.163, 4.462, 7.037], [10.416, 2.595, 9.426], [1.337, 4.348, 11.688], [6.338, 9.806, 10.996], [3.552, 1.296, 5.716], [1.809, 5.321, 6.735], [8.769, 5.35, 15.403], [9.44, 5.14, 6.284], [1.423, 5.681, 8.288], [2.34, 0.419, 6.35], [10.211, 4.054, 11.747], [8.935, 7.883, 5.616], [7.305, 10.165, 7.202], [1.438, 9.552, 9.92], [9.881, 2.597, 12.36], [4.047, 4.688, 8.429], [1.264, 8.144, 6.115], [5.156, 1.198, 7.734], [0.493, 4.634, 6.014], [6.203, 7.676, 9.565], [6.508, 0.828, 11.44], [9.836, 1.292, 10.184], [9.471, 5.82, 7.762], [0.996, 1.225, 5.945], [10.416, 8.448, 5.212], [9.392, 5.251, 12.373], [2.024, 6.709, 5.868], [6.22, 2.295, 5.606], [6.49, 9.203, 6.154], [7.465, 2.416, 7.922], [5.609, 8.139, 7.009], [-0.044, 7.346, 9.966], [2.268, 9.375, 5.828], [1.519, 2.614, 9.701], [5.518, 10.246, 5.419], [4.715, 4.098, 24.451], [0.563, 4.217, 20.717], [7.199, 9.347, 22.684], [8.674, 2.347, 24.071], [1.646, 7.692, 19.199], [2.959, 6.245, 19.391], [1.118, 8.49, 12.231], [1.949, 2.344, 22.685], [4.717, 7.596, 24.448], [7.196, 2.348, 22.688], [9.921, 2.356, 22.483], [4.717, 0.597, 24.448], [10.861, 6.122, 18.861], [6.084, 4.098, 22.978], [4.674, 9.349, 22.491], [1.638, 0.396, 17.391], [5.395, -0.891, 18.412], [1.949, 5.844, 22.687], [2.275, 0.592, 24.498], [9.969, 0.599, 24.437], [8.346, 5.679, 18.585], [0.836, 4.094, 22.97], [7.077, 3.953, 16.742], [7.529, 7.598, 24.499], [2.274, 4.092, 24.5], [8.514, 7.605, 20.692], [0.586, 7.641, 20.899], [10.785, 4.268, 17.21], [9.432, 9.377, 20.433], [0.839, 7.593, 22.968], [4.67, 5.849, 22.493], [5.892, 4.021, 20.817], [1.936, 7.809, 17.18], [7.083, 8.128, 16.127], [7.285, 3.94, 18.988], [9.438, -0.193, 16.083], [0.785, 9.272, 16.54], [0.839, 0.593, 22.967], [7.53, 0.596, 24.498], [5.348, 7.569, 20.679], [5.782, 0.598, 20.854], [9.499, 5.92, 20.466], [4.608, 2.284, 20.344], [2.275, 7.595, 24.499], [4.156, -0.602, 16.064], [7.198, 5.847, 22.689], [1.952, 9.344, 22.682], [4.883, 3.775, 17.073], [3.129, 0.855, 20.647], [1.13, 2.262, 19.113], [9.968, 4.099, 24.444], [9.72, 2.38, 20.317], [9.969, 7.595, 24.439], [8.675, 5.845, 24.072], [4.669, 2.352, 22.493], [9.922, 5.848, 22.483], [7.527, 4.097, 24.501], [3.42, 2.343, 24.077], [8.675, 9.345, 24.069], [6.086, 0.596, 22.977], [9.925, 9.348, 22.483], [3.421, 9.343, 24.074], [3.369, 3.852, 20.107], [4.619, 5.612, 20.313], [8.746, 2.617, 18.567], [1.682, 4.345, 18.833], [3.421, 5.843, 24.077], [6.087, 7.597, 22.976], [4.753, 9.469, 20.337], [5.521, 5.282, 18.529], [8.505, 4.082, 20.647], [9.651, 5.89, 17.154], [6.954, 4.917, 14.955], [8.68, 0.685, 20.575], [4.53, 7.365, 16.85], [7.081, 5.163, 11.336], [6.894, 0.355, 16.708], [0.668, 0.452, 20.766], [5.164, 5.116, 15.55], [8.218, 9.214, 18.622], [9.71, 7.887, 16.651], [6.801, 6.254, 13.8], [3.041, 4.274, 17.378], [1.334, 9.262, 14.665], [9.194, 7.515, 13.555], [4.934, 0.505, 17.126], [1.84, 0.513, 19.269], [8.032, 9.404, 16.892], [9.295, 2.46, 15.978], [4.894, 2.018, 16.084], [5.736, 2.572, 18.627], [7.048, 3.566, 13.867], [0.418, 9.452, 18.874], [3.705, 1.173, 18.377], [2.812, 0.066, 12.81], [2.909, 9.248, 19.484]]}, "run_times": ["melt and quench of 2 cells with the learned potential PET-MAD, 64 runs (168 atoms): 2,217 to 6,016 s each on 4 vCPUs (AMD EPYC, Intel Xeon).", "r²SCAN relaxation, 128 runs (168 atoms): 144 to 1,282 s each on 16 vCPUs (AMD EPYC, Intel Xeon).", "HSE06 single point, 4 runs (168 atoms): 447 to 1,241 s each on 16 vCPUs (AMD EPYC, Intel Xeon)."]}